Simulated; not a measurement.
{"formula": "Sr2Pd3ZnGe4", "space_group": "P-4m2", "property": "plasma frequency and Fermi velocity", "method": {"name": "r²SCAN", "program": "The DFT code and BoltzTraP2 26.3.1", "known_error": "In our tests on 28 metals, its plasma frequencies missed the measured ones by 13% in the median and were mostly too high, most of all in the magnets Fe and FeSn, at 1.7 and 2.6 times the measured."}, "notes": ["BoltzTraP2 interpolated the bands from 660 irreducible k-points. The sums over the Fermi surface are at 300 K, without spin–orbit coupling. The plasma frequency is Drude's, unscreened. All electrons are taken to have one mean free path λ, which isn't calculated. Correlations that make electrons heavier are left out."], "values": {"plasma_frequency_eV": 4.98, "rms_fermi_velocity_1e5_m_per_s": 6.45, "resistivity_times_mean_free_path_1e-16_ohm_m2": 13.4, "lowest_plasma_frequency_eV": 3.39, "highest_plasma_frequency_eV": 5.6, "resistivity_times_mean_free_path_along_best_axis_1e-16_ohm_m2": 10.7, "resistivity_times_mean_free_path_along_worst_axis_1e-16_ohm_m2": 26.4}, "structure": {"cell": {"a": 4.374, "c": 10.367}, "sites": [["Sr", "2g", 0, 0.5, 0.2504], ["Pd", "1a", 0, 0, 0], ["Pd", "2g", 0, 0.5, 0.6239], ["Zn", "1b", 0.5, 0.5, 0], ["Ge", "1c", 0.5, 0.5, 0.5], ["Ge", "1d", 0, 0, 0.5], ["Ge", "2g", 0, 0.5, 0.8687]], "relaxed_in": "r²SCAN", "starting_structure": "a calculated one from the Alexandria database"}, "ground_state": {"method": "r²SCAN", "program": "dft", "energy_above_hull_meV_per_atom": 33, "magnetic_order": "none"}, "notes_on_the_results": {"notes": ["The plasma frequency is 5.60 eV in the ab plane and 3.39 along c, with a root mean square of 4.98. On their own k-mesh, these sums have 0.45 states per eV and atom at the Fermi level.", "The resistivity times λ is 10.7 × 10⁻¹⁶ Ω m² in the ab plane and 26.4 along c, with a harmonic mean of 13.4."]}, "run_times": {"this_property": ["r²SCAN single point with band energies (10 atoms, 256 k-points, bands at 50 k-points): 32 s on 4 vCPUs (AMD EPYC).", "r²SCAN single point with band energies, 6 runs (10 atoms, 256 k-points): from 13 s (bands at 252 k-points) to 38 s (bands at 320 k-points) on 16 vCPUs (AMD EPYC), summing to 2.6 min.", "BoltzTraP2, band interpolation and Boltzmann transport, 4 runs (10 atoms, 6 bands): from 7 s (50 irreducible k-points) to 10 s (660 irreducible k-points) on 4 vCPUs (AMD EPYC), summing to 33 s.", "Together these used 46 vCPU-minutes."]}}